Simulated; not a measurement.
{"formula": "RuH2Cl6", "space_group": "C2/c", "property": "Bader charges", "method": {"name": "r²SCAN+rVV10, with Bader's analysis of the density", "program": "our DFT code", "known_error": "In our tests on over 100 crystals, our DFT code's and VASP's mean charges of an element differed by 0.01 e in the median, and by about 0.3 e at most, in perchlorates, where our DFT code's match a calculation with all the electrons."}, "notes": ["Sites are numbered by element in the order of the structure's list, and are given only where an element's atoms differ by 0.05 e or more.", "A range is over the atoms of one site, which the magnetic order or its distortion makes unlike.", "A Bader charge is not an oxidation state: in a salt it's usually smaller, and in an alloy it also counts how the atoms share the space.", "Our own script averages the atoms' charges, and gives any maximum of the density on a bond between two like atoms of a non-metal or metalloid to those atoms.", "The remaining notes are on the crystal's structure and ground state.", "Without a U, the gap in r²SCAN+rVV10 of a compound with moments on an open d shell can be several times too narrow.", "r²SCAN+rVV10 can choose the wrong magnetic order, or give one to a crystal that really has none."], "caution": "The crystal's structure or ground state is in some doubt; see the notes after the results.", "structure": {"cell": {"a": 12.246, "b": 10.757, "c": 5.931, "beta": 96.89}, "sites": [["Ru", "4e", 0, 0.0893, 0.25], ["H", "8f", 0.125, 0.4764, 0.7914], ["Cl", "8f", 0.1064, 0.077, 0.6086], ["Cl", "8f", 0.1163, 0.2287, 0.1303], ["Cl", "8f", 0.1293, 0.4084, 0.6114]], "relaxed_in": "r²SCAN+rVV10", "starting_structure": "a calculated one from the Alexandria database"}, "values": {"mean_charges_e": {"Ru": 1.38, "H": 0.36, "Cl": -0.35}, "charges_of_unlike_sites_e": {"Cl1": -0.36, "Cl2": {"from": -0.36, "to": -0.3}, "Cl3": -0.35}, "mean_basin_volumes_Å3": {"Ru": 12.6, "H": 4.0, "Cl": 28.8}}, "ground_state": {"method": "r²SCAN+rVV10", "program": "our DFT code", "energy_above_hull_meV_per_atom": 32, "magnetic_order": "ferromagnetic", "kind_of_order_is_decided_in_this_method": false}, "notes_on_the_results": {"notes": ["The remaining notes are on the crystal's structure and ground state.", "The magnetic order is undecided, since the lowest states are too close to rank with confidence.", "A distortion to a lower symmetry strains the crystal by up to 2.9% and shifts atoms by up to 0.08 Å, which is averaged out in the structure that is given.", "The ground state leaves out spin–orbit coupling, which is strong on Ru, and can change or remove the moments, and with them the order and any gap."]}, "run_times": {"this_property": ["Our DFT code, r²SCAN+rVV10 single point with Bader charges (36 atoms, 120 k-points, spin-polarised): 11 min on 16 vCPUs (Intel Xeon)."]}}